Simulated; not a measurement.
{"formula": "La4NiAl12", "space_group": "Im-3m", "property": "optical response and colour of a metal", "method": {"name": "r²SCAN", "program": "dft", "known_error": "In our tests on 21 metals, its reflectance near 633 nm missed the measured one by 4 percentage points in the median, but by 19 to 28 in copper, TiN and AuAl₂, and in an earlier test by 38 in VN."}, "notes": ["The spectrum is that of independent particles, without local fields or spin–orbit coupling. The free electrons' damping isn't calculated, but taken as 0.1 eV. The transitions between bands are smeared by 0.1 eV, and their lifetimes, which would smooth peaks and dips, are left out.", "A reflectance is a flat surface's at normal incidence, and the colour is that of its mirror reflection in daylight. They and ε are means over polarisations. The film is free-standing and has that mean ε, and the sunlight is AM1.5G. The sphere is far smaller than the wavelength, and a value for a range is a mean over photon energy. The dip is the lowest clear local minimum from 390 to 750 nm, and its place is only rough.", "r²SCAN misplaces the f levels of La, so the transitions from or to them are unreliable.", "The lowest plasmon is taken as the first energy at which ε₁ rises through zero with an ε₂ under 2, or under 5 if that zero is sharp. The strongest peak of energy loss can lie far higher. Over 8 eV ε₁ often grazes zero, so the plasmon can be many eV wide, and another zero could have counted. Its energy hasn't been tested against measurement."], "structure": {"cell": {"a": 8.888}, "sites": [["La", "8c", 0.25, 0.25, 0.25], ["Ni", "2a", 0, 0, 0], ["Al", "12d", 0.25, 0, 0.5], ["Al", "12e", 0.285, 0, 0]], "relaxed_in": "r²SCAN", "starting_structure": "a guess, made by putting other elements into a known structure and scaling its cell"}, "values": {"unscreened_plasma_energy_of_free_electrons_eV": 3.01, "lowest_plasmon_eV": 14.0, "interband_onset_eV": null, "reflectance_percent": {"450 nm": 64, "550 nm": 60, "633 nm": 61, "650 nm": 61}, "permittivity_at_633_nm": {"ε1": -2.6, "ε2": 29}, "dip_in_reflectance": {"wavelength_nm": 530, "reflectance_percent": 59}, "interband_ε2": {"0.5 eV": 73, "0.75 eV": 63, "1 eV": 37, "1.25 eV": 33, "1.5 eV": 33, "2 eV": 28, "3 eV": 16, "5 eV": 7.9}, "plasmonic_quality_−ε1/ε2_at_633_nm": 0.09, "colour_CIELAB": {"L*": 82, "a*": 2, "b*": -3, "C*": 4}, "sunlight_absorbed_by_an_opaque_piece_percent": 37, "daylight_through_a_10_nm_film_percent": 16, "absorption_of_a_small_sphere_in_water_um2_per_um3": {"400 to 700 nm": 11, "700 to 1350 nm": 4.2}, "mean_interband_ε2_from_800_to_2500_nm": 45}, "ground_state": {"method": "r²SCAN", "program": "dft", "energy_above_hull_meV_per_atom": 114, "magnetic_order": "none"}, "notes_on_the_results": {"notes": ["The mean ε₁ first rises through zero at 1.13 eV, but with an ε₂ of 32 that is too damped to count as a plasmon. The lowest zero that is sharp, or has little loss, is the plasmon at 14.00 eV.", "Up to 8 eV, the mean ε₂ of the transitions between bands has a local peak of 8.7 at 5.7 eV. It is already over 1 at 0.3 eV, the lowest energy that is looked at, so no onset is given. A clear window, in which it stays under 1 just above the plasmon, is looked for only where the plasmon lies under 5 eV.", "Between 0.5 and 5 eV, a small sphere of it in water absorbs with its most prominent peak at 4.16 eV, where its cross-section for each volume is 73 μm² per μm³ and ε is −3.6 + 6.1i. The sphere's plasmon needs ε₁ near −3.5 and a small ε₂."]}, "run_times": {"this_property": ["r²SCAN single point with independent-particle optics (17 atoms, 6×6×6 k-mesh, 203 bands, k·p interpolation between the k-points): 84 s on 4 vCPUs (AMD EPYC)."]}}